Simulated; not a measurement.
{"formula": "Cs4AuCl3", "space_group": "Cmmm", "property": "spin–orbit splittings at the band edges", "method": {"name": "r²SCAN with spin–orbit coupling", "program": "dft", "known_error": "In our tests on 11 semiconductors with no atom heavier than tellurium, r²SCAN's split-off energies were typically 5% under the measured ones (in Carrier and Wei, arXiv:cond-mat/0403409), while its gaps are usually too narrow, and its spin splittings have had only one test against measurement (Sakano et al., arXiv:1205.3005)."}, "notes": ["The bands, and so the gap, were made self-consistent with spin–orbit coupling, with no atom moved.", "The crystal has an inversion, which with time reversal keeps every level twofold, so no band's spins are split.", "Coordinates of k are in the reciprocal axes of the conventional cell.", "The remaining notes are on the crystal's structure and ground state.", "In our tests on compounds of Rh, Ir, Pd, Pt or Au with oxygen or a halogen, the gap in r²SCAN+rVV10 was typically 30 to 50% narrower than HSE06's, which may itself be too wide."], "structure": {"cell": {"a": 9.898, "b": 13.951, "c": 4.917}, "sites": [["Cs", "4g", 0.2427, 0, 0], ["Cs", "4j", 0, 0.2468, 0.5], ["Au", "2c", 0.5, 0, 0.5], ["Cl", "2d", 0, 0, 0.5], ["Cl", "4e", 0.25, 0.25, 0]], "relaxed_in": "r²SCAN+rVV10", "starting_structure": "a calculated one from the Alexandria database"}, "values": {"r²SCAN_gap_without_the_coupling_eV": 3.74, "r²SCAN_gap_with_the_coupling_eV": 3.68, "valence_top_at": "zone-boundary point k = (0.5, 0.5, 0.5)", "conduction_bottom_at": "zone-boundary point k = (0.5, 0.5, 0)", "valence_spin_splitting_meV": 0, "valence_spin_splitting_coefficient_α_eV_Å": 0, "conduction_spin_splitting_meV": 0, "conduction_spin_splitting_coefficient_α_eV_Å": 0}, "ground_state": {"method": "r²SCAN+rVV10", "program": "dft", "energy_above_hull_meV_per_atom": 60, "magnetic_order": "none"}, "notes_on_the_results": {"notes": ["Without the coupling, neither edge is a threefold level that lies clear of the other bands, so no split-off energy is given."]}, "run_times": {"this_property": ["r²SCAN single point, 2 runs (8 atoms): 12 s (32 k-points) and 18 s (120 k-points) on 4 vCPUs (Intel Xeon).", "r²SCAN single point with band energies, 2 runs (8 atoms, 32 k-points): 13 s (bands at 31 k-points) and 14 s (bands at 47 k-points) on 4 vCPUs (Intel Xeon).", "r²SCAN+SOC single point with band energies (8 atoms, 32 k-points, with a search for the band edges over many further k-points): 10 s on 16 vCPUs (AMD EPYC).", "Together these used 6.5 vCPU-minutes."]}}